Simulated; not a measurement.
{"formula": "VMoPt6", "space_group": "C2/m", "property": "altermagnetism and spin splitting", "method": {"name": "r²SCAN", "program": "dft", "known_error": "Its classing of a given order agreed with a second analysis for all 137 antiferromagnets in our tests, so it is as sure as the calculated order and structure."}, "notes": ["The values leave out spin–orbit coupling.", "The remaining notes are on the crystal's structure and ground state.", "r²SCAN can give a metal moments that are too large, or that the real one lacks, and can choose the wrong order."], "caution": "The crystal's structure or ground state is in some doubt; see the notes after the results.", "values": {"is_altermagnet": false, "largest_spin_moment_within_a_sphere_μB": 1.63}, "structure": {"cell": {"a": 8.874, "b": 3.885, "c": 7.742, "beta": 115.88}, "sites": [["V", "2a", 0, 0, 0], ["Mo", "2c", 0, 0, 0.5], ["Pt", "4i", 0.2496, 0, 0.3747], ["Pt", "4i", 0.2504, 0, 0.8754], ["Pt", "4i", 0.4986, 0, 0.2512]], "relaxed_in": "r²SCAN", "starting_structure": "a calculated one from the Alexandria database"}, "ground_state": {"method": "r²SCAN", "program": "dft", "energy_above_hull_meV_per_atom": 11, "magnetic_order": "antiferromagnetic", "kind_of_order_is_decided_in_this_method": false}, "notes_on_the_results": {"notes": ["In the calculated order, spins are opposed in all of the V–V pairs at 3.88 Å and in half at 4.84 Å. The real crystal's pattern can be another.", "It isn't an altermagnet, since a translation takes one spin's atoms to the other's, which makes the two spins' bands the same at every k-point. None of the orders that were searched is one.", "The remaining notes are on the crystal's structure and ground state.", "The magnetic order is undecided, since the lowest states are too close to rank with confidence.", "A non-collinear magnetic order, of which none was calculated, is likely to be lower."]}}